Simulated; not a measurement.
{"title": "HF splitting its H–F bond over GaCl and N, with H₂O as the proton's relay, on GaN(0001), with three Cl for every four top Ga atoms, at site 2", "sort": "a cation's further halogenation", "process": "chemical etching, by neutral molecules or atoms in a vacuum, with no ions, light or solvent", "equation": "*GaCl + *N + HF(g) + H₂O(g) → *GaCl–F + *N–H + H₂O(g), where F115 is shared with Ga88 and Ga89", "notation": "A star marks an atom that is bound to the rest of the solid, a dot a dangling bond, and (g) one molecule or atom in the gas. A cation is written with every halogen that touches it, shared ones included, and without its other anions, so that isn't its valence.", "surface": "GaN(0001), with three Cl for every four top Ga atoms.", "molecules": ["HF, hydrogen fluoride", "H₂O, water"], "series": [{"series": "A molecule parts over two of the surface's atoms (the etchant: HF; the surface: GaN(0001), with three Cl for every four top Ga atoms; the site: 2; the cation's halogens: Cl; the atoms to which its halves are drawn: Ga and N)", "what_changes": "the proton's relay", "here": "H₂O"}], "method": {"slab": "The slab was cut from the bulk crystal, with 4 bilayers, and H on three in four of the back's N atoms, which fills its bands. The lowest 2 bilayers and those H are held. The best arrangements from annealing with the learned potential PET-MAD-S were at most 0.01 eV lower in DFT. For this record DFT relaxed all but the 57 held atoms of the slab's 114 (Ga₄₈N₄₈H₉Cl₉), in a periodic cell of 11.01 by 11.01 Å at 120° (1.05 nm²) that is 27.5 Å high.", "dft": "Plane-wave PAW DFT, with a cutoff of 570 eV (around which the plane waves fade out), a 2×2 mesh of k-points shifted from Γ by 0.5 and 0.5 of a step, Gaussian smearing of 0.01 eV and a dipole correction. Each gas is one molecule in a box, at the same cutoff. Structures were converged on r²SCAN+rVV10's own forces, to 0.03 eV/Å unless a doubt says otherwise, by our optimiser, in which a learned potential only chooses the next point. Each energy is then a single point with a search for lower electronic states, magnetic ones included. The values in HSE06-D3(BJ), rev-vdW-DF2, RPBE and ωB97M-V are such single points on r²SCAN+rVV10's structures, and not those methods' own minima or saddles. RPBE has no dispersion term, so can put a state that dispersion binds, as it does a large adsorbed molecule, far too high.", "search": "Paths were searched with the potential PET-MAD (PET-MAD-S 1.6, learned from r²SCAN without spin), with D3(BJ) added. From 3 choices of reacting atoms it relaxed 179 poses with the bonds half made, tried to climb from 26 of them to saddles, and drove the bonds from 16 other starts, and found 27 paths, repeats included. 5 of the lowest paths were then tried in DFT. The record gives one that runs downhill from the gas if there is one, and otherwise the lowest, preferring those without side reactions. Each saddle has a negative curvature in DFT, and was followed down on both sides. A lower path, or another reaction altogether, may exist. Any barrier between the gas and the path's start wasn't searched for in DFT. Beside those counts, a second search from 36 new starts, with another learned potential, offered DFT two further paths. DFT also relaxed an adsorbed form that an earlier search had met on this surface, for this step or another. That gave the adsorbed complex, in which one gas lies 5.3 Å from the nearest of the surface's reacting atoms.", "zero_point_terms": "They are harmonic, from the vibrations of 13 atoms at and around the reacting bonds, with all the others held.", "warnings": "The optimiser's points go through the program's interface for dynamics, which can warn of a trajectory's energy whenever the search jumps to an unrelated structure. A real change of electronic state at a given structure shows against its single point, and is then listed as a doubt."}, "known_errors": ["This sort of step hasn't been checked against measurements. Where 17 saddles from the same search were set against experiments, mostly for small molecules on silicon and metals, r²SCAN+rVV10's energy from the gas was off by 0.38 eV on average (70% of their mean size), and too low in 16.", "In a random 44 steps with a whole barrier, a harder search from another seed moved that by a mean 0.04 eV (3%), and lowered no highest saddle by over 0.05 eV, but in two it found only a barrier 0.3 or 0.5 eV (5 or 48%) higher. Of eight with a partial or stray path, it lowered one by 1.05 eV (75% of those barriers' mean). Of 11 with no barrier, it gave a saddle in one. ", "Energies are electronic ones, extrapolated to no smearing, with no zero-point, thermal or entropy terms and no spin–orbit coupling. They hold for this slab and coverage, and the slab's size wasn't varied for this case."], "doubts": ["Some of these results are doubtful; see the notes after them."], "reacting_bonds": {"mechanism_searched": "The molecule's F goes to Ga. Its H goes to N. The proton goes by way of H₂O, which takes it and gives up one of its own.", "site_and_mechanism": "over two bonded atoms", "bonds_to_form": ["Ga91–F115", "O117–H116", "N79–H118"], "bonds_to_break": ["F115–H116", "O117–H118"], "bonds_free_to_break_or_stay": ["Ga91–N79"]}, "outcome": "Two saddles were found on the path. The reacting atom loses a halogen on the way, and only regains one once the second molecule has left, so the path doesn't end in the named product.", "values": [{"quantity": "barrier, for a later part of the step", "definition": "The energy of saddle 1 less that of the adsorbed complex. It's the path's largest rise from a minimum to a later saddle. The path itself starts 0.29 eV above the latter, and no barrier between those two was calculated.", "eV": {"r²SCAN+rVV10": 2.17, "HSE06-D3(BJ)": 2.18, "rev-vdW-DF2": 2.21, "RPBE": 2.34, "ωB97M-V": 2.25}, "agreement": "The slab's 4 methods with dispersion span 0.08 eV, or 4% of r²SCAN+rVV10's value.", "zero_point_term_to_add_eV": {"r²SCAN+rVV10": -0.08}}, {"quantity": "saddle's energy from the gas, for a later part of the step", "definition": "The energy of saddle 1 less that of the reactants apart. It's negative where the saddle lies below the gas's level.", "eV": {"r²SCAN+rVV10": 0.45, "HSE06-D3(BJ)": 0.67, "rev-vdW-DF2": 0.96, "RPBE": 2.25, "ωB97M-V": 0.69}, "agreement": "The slab's 4 methods with dispersion agree on the sign, and span 0.51 eV, or 113% of r²SCAN+rVV10's value. RPBE, without dispersion, has the same sign as r²SCAN+rVV10.", "zero_point_term_to_add_eV": {"r²SCAN+rVV10": 0.07}}, {"quantity": "reverse barrier, for a part of the step, with further reactions", "definition": "The energy of saddle 1 less that of the path's end. It's the largest such rise on the way back from the path's end. It isn't that of the equation as written, since other bonds have changed too (in the path's end, Ga91–Cl110 parted).", "eV": {"r²SCAN+rVV10": 0.9, "HSE06-D3(BJ)": 0.88, "rev-vdW-DF2": 0.92, "RPBE": 1.01, "ωB97M-V": 1.0}, "agreement": "The slab's 4 methods with dispersion span 0.12 eV, or 13% of r²SCAN+rVV10's value.", "zero_point_term_to_add_eV": {"r²SCAN+rVV10": -0.16}}, {"quantity": "largest rise", "definition": "Each method's own largest rise from one state to a later one, between the reactants and the products, among the states that it calculated. In r²SCAN+rVV10 it's from the adsorbed complex to saddle 1.", "eV": {"r²SCAN+rVV10": 2.17, "HSE06-D3(BJ)": 2.22, "rev-vdW-DF2": 2.21, "RPBE": 2.34, "ωB97M-V": 2.25}, "agreement": "The slab's 4 methods with dispersion span 0.08 eV, or 4% of r²SCAN+rVV10's value.", "zero_point_term_to_add_eV": {"r²SCAN+rVV10": -0.08}}, {"quantity": "adsorption energy", "definition": "The energy of the adsorbed complex less that of the reactants apart. It's negative where the gas binds, before it reacts. Only places near the reacting sites were searched.", "eV": {"r²SCAN+rVV10": -1.72, "HSE06-D3(BJ)": -1.51, "rev-vdW-DF2": -1.25, "RPBE": -0.09, "ωB97M-V": -1.56}, "agreement": "The slab's 4 methods with dispersion agree on the sign, and span 0.47 eV, or 27% of r²SCAN+rVV10's value. RPBE, without dispersion, has the same sign as r²SCAN+rVV10.", "zero_point_term_to_add_eV": {"r²SCAN+rVV10": 0.16}}, {"quantity": "reaction energy", "definition": "The energy of the products apart less that of the reactants apart. It's negative where the step releases energy. The surface after was relaxed from this path's end, and may not be in its lowest form.", "eV": {"r²SCAN+rVV10": 0.41, "HSE06-D3(BJ)": 0.71, "rev-vdW-DF2": 0.66, "RPBE": 1.41, "ωB97M-V": 0.64}, "agreement": "The slab's 4 methods with dispersion agree on the sign, and span 0.30 eV, or 73% of r²SCAN+rVV10's value. RPBE, without dispersion, has the same sign as r²SCAN+rVV10.", "zero_point_term_to_add_eV": {"r²SCAN+rVV10": 0.11}}, {"quantity": "reaction energy to the lowest product found", "definition": "The same equation's energy, to the lowest product found, which another step's search on this surface had reached, and DFT relaxed again here. No path to that product was calculated. This case's series take this value. Its route or site: over two bonded atoms. In it N78 is bonded to H118, Ga88, Ga66 and Ga90; Ga91 is bonded to F115, N79, N82 and Cl110; F115 is bonded to Ga91 and Ga92; H118 is bonded to N78. The lowest product also has Ga87–Cl113 formed, and Ga92–Cl109 parted, which its energy includes.", "eV": {"r²SCAN+rVV10": 0.31, "HSE06-D3(BJ)": 0.53, "rev-vdW-DF2": 0.63, "RPBE": 1.27, "ωB97M-V": 0.4}, "agreement": "The slab's 4 methods with dispersion agree on the sign, and span 0.32 eV, or 103% of r²SCAN+rVV10's value. RPBE, without dispersion, has the same sign as r²SCAN+rVV10."}, {"quantity": "reaction energy before anything leaves, with further reactions", "definition": "The energy of the path's end less that of the reactants apart. It isn't that of the equation as written, since other bonds have changed too (in the path's end, Ga91–Cl110 parted).", "eV": {"r²SCAN+rVV10": -0.45, "HSE06-D3(BJ)": -0.21, "rev-vdW-DF2": 0.04, "RPBE": 1.24, "ωB97M-V": -0.31}, "agreement": "The slab's 4 methods with dispersion disagree on the sign, and span 0.49 eV, or 109% of r²SCAN+rVV10's value. RPBE, without dispersion, has the opposite sign to r²SCAN+rVV10.", "zero_point_term_to_add_eV": {"r²SCAN+rVV10": 0.23}}, {"quantity": "desorption energy of what leaves, with further reactions", "definition": "The energy of the products apart less that of the path's end. It includes the surface's relaxation afterwards, and no barrier to it was searched for. It isn't that of the equation as written, since other bonds have changed too (in the path's end, Ga91–Cl110 parted).", "eV": {"r²SCAN+rVV10": 0.86, "HSE06-D3(BJ)": 0.92, "rev-vdW-DF2": 0.61, "RPBE": 0.16, "ωB97M-V": 0.95}, "agreement": "The slab's 4 methods with dispersion agree on the sign, and span 0.34 eV, or 40% of r²SCAN+rVV10's value. RPBE, without dispersion, has the same sign as r²SCAN+rVV10.", "zero_point_term_to_add_eV": {"r²SCAN+rVV10": -0.12}}], "states": {"about": "All of these are r²SCAN+rVV10's, unless a key names another method. An atom's number is its place in the cell, and a bonded neighbour is any atom within about 1.3 times the sum of the covalent radii, which at a saddle can be a mere contact. Energies count from the surface before the step, with any arriving gas far away. An imaginary wavenumber is from DFT's curvature along a direction that the optimiser's model gave, so its size is a lower limit. Stiff vibrations are the harmonic ones above 1300 cm⁻¹, of the atoms around the reacting bonds alone. A slab's gap and edges are those of the whole thin slab at its k-points, surface states and underside included, so they aren't the material's own. Those points omit Γ, so they can overstate even the slab's gap, and serve only to compare states. Where a molecule has no bound empty level, its LUMO is a state of its box. The dipole is the whole cell's, and is positive where its positive end is on top.", "in_order": [{"state": "the surface before the step", "is": "a minimum", "lengths_Å": {"Ga91–N79": 1.95}, "bonded_neighbours_Å": {"N79": "Ga67 1.93, Ga89 1.94, Ga91 1.95, Ga92 1.98", "Ga91": "N82 1.94, N79 1.95, N78 1.97, Cl110 2.17"}, "bader_charges_e": {"N79": -1.64, "Ga91": 1.66}, "gap_eV": {"r²SCAN+rVV10": 3.03, "HSE06-D3(BJ)": 3.75}, "band_edges_from_the_vacuum_eV": {"r²SCAN+rVV10": {"highest_filled": -7.92, "lowest_empty": -4.89}, "HSE06-D3(BJ)": {"highest_filled": -8.5, "lowest_empty": -4.75}}, "dipole_e_Å": -2.03}, {"state": "the first arriving gas", "is": "a molecule of HF", "lengths_Å": {"F115–H116": 0.92}, "stiff_vibrations_per_cm": [4095], "bonded_neighbours_Å": {"F115": "H116 0.92", "H116": "F115 0.92"}, "bader_charges_e": {"F115": -0.72, "H116": 0.72}, "homo_lumo_gap_eV": {"r²SCAN+rVV10": 9.73, "HSE06-D3(BJ)": 10.74}}, {"state": "the second arriving gas", "is": "a molecule of H₂O", "lengths_Å": {"O117–H118": 0.96}, "stiff_vibrations_per_cm": [1643, 3811, 3912], "bonded_neighbours_Å": {"O117": "H118 0.96, H119 0.96", "H118": "O117 0.96"}, "bader_charges_e": {"O117": -1.14, "H118": 0.57}, "homo_lumo_gap_eV": {"r²SCAN+rVV10": 7.22, "HSE06-D3(BJ)": 7.97}}, {"state": "the adsorbed complex", "is": "a minimum off the path, the lowest that was found with the gas whole, which may lie at another site", "energy_eV": -1.72, "lengths_Å": {"O117–H116": 2.75, "F115–H116": 1.05, "O117–H118": 1.0, "F115–Ga85": 1.92, "O117–Ga89": 1.92}, "stiff_vibrations_per_cm": [1565, 1887, 3072, 3141], "bonded_neighbours_Å": {"Ga85": "N84 1.90, N76 1.91, N73 1.91, F115 1.92", "Ga89": "N76 1.92, N79 1.92, N77 1.93, O117 1.92", "F115": "H116 1.05, Ga85 1.92", "H116": "F115 1.05, Cl106 1.66", "O117": "H119 1.00, H118 1.00, Ga89 1.92", "H118": "O117 1.00"}, "bader_charges_e": {"Ga85": 1.76, "Ga89": 1.74, "F115": -0.74, "H116": 0.66, "O117": -1.25, "H118": 0.63, "sum over the atoms from the gas": -0.06}, "gap_eV": {"r²SCAN+rVV10": 2.15, "HSE06-D3(BJ)": 2.88}, "dipole_e_Å": -2.09, "other_bonds_since_the_reactants": "Ga85–F115, Ga87–Cl114, Ga89–O117, Ga96–Cl112 and Cl106–H116 formed, and Ga85–Cl106, Ga85–Cl108, Ga87–Cl107, Ga89–Cl109, Ga90–Cl111, Ga92–Cl114 and Ga96–Cl114 parted"}, {"state": "the path's start", "is": "a minimum", "energy_eV": -1.43, "lengths_Å": {"Ga91–F115": 1.93, "O117–H116": 2.65, "N79–H118": 3.44, "F115–H116": 1.04, "O117–H118": 1.0, "Ga91–N79": 1.92}, "other_bonds_since_the_reactants": "Ga87–Cl114, Ga88–Cl107, Ga89–Cl110, Ga92–O117, Ga93–Cl109 and Ga96–Cl108 formed, and Ga85–Cl106, Ga87–Cl107, Ga88–Cl108, Ga89–Cl109, Ga90–Cl107, Ga91–Cl110, Ga92–Cl109, Ga92–Cl114 and 2 more parted"}, {"state": "saddle 1", "is": "a saddle", "energy_eV": 0.45, "lengths_Å": {"Ga91–F115": 1.95, "O117–H116": 2.45, "N79–H118": 1.32, "F115–H116": 1.03, "O117–H118": 1.16, "Ga91–N79": 1.89}, "angles_deg": {"H116–F115–Ga91": 110, "N79–Ga91–F115": 105, "F115–H116–O117": 88, "H118–O117–H116": 88, "O117–H118–N79": 169, "Ga91–N79–H118": 89}, "imaginary_wavenumber_per_cm": 799, "stiff_vibrations_per_cm": [1412, 1723, 2157, 3465], "bonded_neighbours_Å": {"N79": "H118 1.32, Ga91 1.89, Ga89 1.94, Ga67 1.94", "Ga91": "N78 1.89, N79 1.89, N82 1.91, F115 1.95", "F115": "H116 1.03, Ga91 1.95", "H116": "F115 1.03", "O117": "H119 0.98, H118 1.16, Ga92 1.83", "H118": "O117 1.16, N79 1.32"}, "bader_charges_e": {"N79": -1.67, "Ga91": 1.74, "F115": -0.74, "H116": 0.68, "O117": -1.24, "H118": 0.56}, "gap_eV": {"r²SCAN+rVV10": 2.07, "HSE06-D3(BJ)": 2.8}, "dipole_e_Å": -2.09, "other_bonds_since_the_reactants": "Ga87–Cl114, Ga88–Cl107, Ga89–Cl110, Ga92–O117, Ga93–Cl109 and Ga96–Cl108 formed, and N79–Ga92, Ga85–Cl106, Ga87–Cl107, Ga88–Cl108, Ga89–Cl109, Ga90–Cl107, Ga91–Cl110, Ga92–Cl109 and 2 more parted"}, {"state": "intermediate 1", "is": "a minimum", "energy_eV": 0.16, "lengths_Å": {"Ga91–F115": 1.92, "O117–H116": 2.33, "N79–H118": 1.02, "F115–H116": 1.04, "O117–H118": 1.79, "Ga91–N79": 1.91}, "other_bonds_since_the_reactants": "Ga87–Cl114, Ga88–Cl107, Ga89–Cl110, Ga92–O117, Ga93–Cl109 and Ga96–Cl108 formed, and N79–Ga92, Ga85–Cl106, Ga87–Cl107, Ga88–Cl108, Ga89–Cl109, Ga90–Cl107, Ga91–Cl110, Ga92–Cl109 and 2 more parted"}, {"state": "saddle 2", "is": "a saddle", "energy_eV": 0.23, "lengths_Å": {"Ga91–F115": 1.95, "O117–H116": 1.87, "N79–H118": 1.01, "F115–H116": 0.99, "O117–H118": 1.91, "Ga91–N79": 1.91}, "angles_deg": {"H116–F115–Ga91": 108, "N79–Ga91–F115": 108, "F115–H116–O117": 118, "H118–O117–H116": 100, "O117–H118–N79": 136, "Ga91–N79–H118": 98}, "imaginary_wavenumber_per_cm": 543, "stiff_vibrations_per_cm": [2851, 3532, 3630], "bonded_neighbours_Å": {"N79": "H118 1.01, Ga91 1.91, Ga67 1.93, Ga89 1.95", "Ga91": "N78 1.88, N82 1.90, N79 1.91, F115 1.95", "F115": "H116 0.99, Ga91 1.95", "H116": "F115 0.99", "O117": "H119 0.97, Ga92 1.78", "H118": "N79 1.01"}, "bader_charges_e": {"N79": -1.49, "Ga91": 1.76, "F115": -0.76, "H116": 0.74, "O117": -1.26, "H118": 0.37}, "gap_eV": {"r²SCAN+rVV10": 2.04, "HSE06-D3(BJ)": 2.76}, "dipole_e_Å": -2.15, "other_bonds_since_the_reactants": "Ga87–Cl114, Ga88–Cl107, Ga89–Cl110, Ga92–O117, Ga93–Cl109 and Ga96–Cl108 formed, and N79–Ga92, Ga85–Cl106, Ga87–Cl107, Ga88–Cl108, Ga89–Cl109, Ga90–Cl107, Ga91–Cl110, Ga92–Cl109 and 2 more parted"}, {"state": "the path's end", "is": "a minimum", "energy_eV": -0.45, "lengths_Å": {"Ga91–F115": 1.8, "O117–H116": 1.03, "N79–H118": 1.01, "F115–H116": 1.43, "O117–H118": 2.48, "Ga91–N79": 1.95}, "stiff_vibrations_per_cm": [1569, 2612, 3376, 3553], "bonded_neighbours_Å": {"N79": "H118 1.01, Ga67 1.93, Ga91 1.95, Ga89 1.96", "Ga91": "F115 1.80, N78 1.91, N82 1.91, N79 1.95", "F115": "Ga91 1.80", "H116": "O117 1.03", "O117": "H119 0.98, H116 1.03, Ga92 1.87", "H118": "N79 1.01"}, "bader_charges_e": {"N79": -1.45, "Ga91": 1.79, "F115": -0.75, "H116": 0.69, "O117": -1.27, "H118": 0.29}, "gap_eV": {"r²SCAN+rVV10": 1.95, "HSE06-D3(BJ)": 2.68}, "dipole_e_Å": -2.19, "other_bonds_since_the_reactants": "Ga87–Cl114, Ga88–Cl107, Ga89–Cl110, Ga92–O117, Ga93–Cl109 and Ga96–Cl108 formed, and N79–Ga92, Ga85–Cl106, Ga87–Cl107, Ga88–Cl108, Ga89–Cl109, Ga90–Cl107, Ga91–Cl110, Ga92–Cl109 and 2 more parted"}, {"state": "the surface after the step", "is": "a minimum", "lengths_Å": {"Ga91–F115": 2.3, "N79–H118": 1.01, "Ga91–N79": 1.93}, "stiff_vibrations_per_cm": [3524], "bonded_neighbours_Å": {"N79": "H118 1.01, Ga67 1.92, Ga91 1.93, Ga89 1.98", "Ga91": "N79 1.93, N78 1.94, N82 1.96, F115 2.30, Cl113 2.36", "F115": "Ga88 2.04, Ga89 2.12, Ga91 2.30", "H118": "N79 1.01"}, "bader_charges_e": {"N79": -1.43, "Ga91": 1.73, "F115": -0.78, "H118": 0.28}, "gap_eV": {"r²SCAN+rVV10": 3.05, "HSE06-D3(BJ)": 3.77}, "band_edges_from_the_vacuum_eV": {"r²SCAN+rVV10": {"highest_filled": -7.58, "lowest_empty": -4.54}, "HSE06-D3(BJ)": {"highest_filled": -8.16, "lowest_empty": -4.39}}, "dipole_e_Å": -1.83, "other_bonds_since_the_reactants": "Ga85–Cl110, Ga86–Cl110, Ga87–Cl106, Ga88–Cl107, Ga88–F115, Ga89–Cl110, Ga89–F115, Ga91–Cl113 and 2 more formed, and N79–Ga92, Ga85–Cl106, Ga88–Cl108, Ga91–Cl110 and Ga96–Cl114 parted"}, {"state": "the leaving gas", "is": "a molecule of H₂O", "lengths_Å": {"O117–H116": 0.96}, "stiff_vibrations_per_cm": [1642, 3813, 3916], "bonded_neighbours_Å": {"H116": "O117 0.96", "O117": "H119 0.96, H116 0.96"}, "bader_charges_e": {"H116": 0.57, "O117": -1.14}, "homo_lumo_gap_eV": {"r²SCAN+rVV10": 7.22, "HSE06-D3(BJ)": 7.97}}]}, "structures": {"about": "Positions in Å of the reacting groups and the atoms that hold them, with the vacuum along +z. The minima and saddles are r²SCAN+rVV10's. The slab is periodic in its plane, so two bonded atoms may be printed a cell apart.", "the path's start": "Ga67 3.66 6.36 12.77; N78 3.70 3.15 14.73; N79 3.66 6.36 14.72; N82 6.41 4.78 14.71; Ga89 1.82 6.37 15.45; Ga91 4.57 4.76 15.26; Ga92 4.59 7.95 15.29; F115 4.76 5.00 17.17; H116 5.64 5.47 17.44; O117 4.62 7.90 17.21; H118 3.78 8.31 17.56; H119 5.38 8.45 17.54", "saddle 1": "Ga67 3.65 6.37 12.85; N78 3.70 3.09 14.70; N79 3.56 6.22 14.78; N82 6.40 4.77 14.71; Ga89 1.73 6.30 15.40; Ga91 4.57 4.68 15.22; Ga92 4.91 8.46 15.68; F115 4.73 4.71 17.16; H116 5.55 5.28 17.44; O117 4.25 7.28 16.90; H118 3.84 6.72 15.96; H119 3.51 7.64 17.44", "saddle 2": "Ga67 3.64 6.34 12.73; N78 3.71 3.10 14.72; N79 3.50 6.13 14.65; N82 6.40 4.80 14.72; Ga89 1.73 6.31 15.45; Ga91 4.58 4.68 15.26; Ga92 4.96 8.56 15.90; F115 4.68 4.77 17.20; H116 5.18 5.60 17.44; O117 4.42 7.24 16.96; H118 3.96 6.88 15.15; H119 3.59 7.42 17.44", "the path's end": "Ga67 3.64 6.32 12.71; N78 3.72 3.13 14.72; N79 3.54 6.19 14.64; N82 6.42 4.81 14.69; Ga89 1.76 6.34 15.43; Ga91 4.61 4.70 15.32; Ga92 4.98 8.54 15.95; F115 4.58 5.01 17.09; H116 4.53 6.42 17.32; O117 4.36 7.43 17.32; H118 4.05 7.03 14.89; H119 3.42 7.58 17.60"}, "notes_on_the_results": {"doubts": ["The slab is undoped, so the field of the crystal's spontaneous polarisation isn't screened by carriers. In the pattern that was calculated for this cell, two Cl in three lean into uneven bridges.", "By the adsorbed complex, Ga87–Cl114 formed too. The equation doesn't show that, and the energies include it.", "By the path's start, Ga85–Cl106 parted too. The equation doesn't show that, and the energies include it.", "By saddle 1, Ga96–Cl108 formed too. The equation doesn't show that, and the energies include it.", "By the path's end, Ga91–Cl110 parted too. The equation doesn't show that, and the energies include it.", "By the surface after the step, Ga87–Cl106 formed, and Ga96–Cl114 parted too. The equation doesn't show that, and the energies include it.", "By the path's start Cl107, Cl108, Cl109, Cl110, Cl111 and Cl114 have already moved by over 1 Å, with Ga87–Cl114, Ga88–Cl107, Ga89–Cl110 and Ga93–Cl109 formed, and Ga85–Cl106, Ga87–Cl107, Ga88–Cl108, Ga89–Cl109, Ga90–Cl107, Ga91–Cl110, Ga92–Cl109, Ga92–Cl114 and 2 more parted. No saddle was located for that, and one may lie higher.", "In the adsorbed complex, from which the barrier counts, the gas is bonded to Ga85 and Ga89 and not to the reacting site. It binds there by 1.72 eV in r²SCAN+rVV10, so much of that value may be its release, and not the reaction's own barrier."]}, "run_times": ["search for the step's paths with the learned potential PET-MAD and D3(BJ) (119 atoms): 3,381 s on 16 vCPUs (AMD EPYC).", "starts for a second search with the learned potential PET-MAD and D3(BJ) (119 atoms): 485 s on 8 vCPUs (AMD EPYC).", "searches for saddles and their ends with a learned potential, and not DFT (119 atoms): 306 s on one shared H100.", "single points on a second search's paths with the learned potential PET-MAD and D3(BJ) (119 atoms): 249 s on 4 vCPUs (AMD EPYC).", "r²SCAN+rVV10 relaxation, with the learned potential PET-MAD choosing the steps, 9 runs (114 to 119 atoms): 53 to 388 s each on 16 vCPUs (AMD EPYC, AMD EPYC 9755).", "r²SCAN+rVV10 single point, with a search for lower electronic states, 14 runs (114 to 119 atoms): 103 to 369 s each on 16 vCPUs (AMD EPYC, AMD EPYC 9755, Intel Xeon, Intel Xeon 6975P-C).", "r²SCAN+rVV10 relaxation of a molecule in the DFT code, with the learned potential PET-MAD choosing the steps, 3 runs (2 to 3 atoms): 11 to 30 s each on 8 vCPUs (AMD EPYC, Intel Xeon).", "r²SCAN+rVV10 single point of a molecule in the DFT code, with a search for lower electronic states, 3 runs (2 to 3 atoms): 12 to 17 s each on 8 vCPUs (AMD EPYC).", "r²SCAN+rVV10 search for saddles and their ends in the DFT code, with the learned potential PET-MAD choosing the steps (119 atoms): 2,259 s on 16 vCPUs (AMD EPYC).", "rev-vdW-DF2 single point, with a search for lower electronic states, 2 runs (114 to 116 atoms): 107 to 139 s each on 16 vCPUs (Intel Xeon).", "RPBE single point, with a search for lower electronic states, 2 runs (114 to 116 atoms): 88 to 243 s each on 16 vCPUs (AMD EPYC).", "HSE06-D3(BJ) single point, with a search for lower electronic states (116 atoms): 44 s on one H100.", "ωB97M-V single point, with a search for lower electronic states (116 atoms): 76 s on one H100.", "rev-vdW-DF2 single point of a molecule in the DFT code, with a search for lower electronic states, 3 runs (2 to 3 atoms): 9 to 24 s each on 8 vCPUs (AMD EPYC, Intel Xeon).", "RPBE single point of a molecule in the DFT code, with a search for lower electronic states, 3 runs (2 to 3 atoms): 6 to 25 s each on 8 vCPUs (AMD EPYC, Intel Xeon).", "HSE06-D3(BJ) single point of a molecule in the DFT code, with a search for lower electronic states, 3 runs (2 to 3 atoms): 12 to 44 s each on 8 vCPUs (AMD EPYC, Intel Xeon).", "ωB97M-V single point of a molecule in the DFT code, with a search for lower electronic states, 3 runs (2 to 3 atoms): 30 to 72 s each on 8 vCPUs (AMD EPYC, Intel Xeon).", "HSE06-D3(BJ) single point, with a search for lower electronic states (114 atoms): 1,270 s on 16 vCPUs (Intel Xeon).", "ωB97M-V single point, with a search for lower electronic states (114 atoms): 5,070 s on 16 vCPUs (Intel Xeon).", "rev-vdW-DF2 single points on 5 structures in the DFT code, with a search for lower electronic states (119 atoms): 1,034 s on 16 vCPUs (AMD EPYC 9755).", "RPBE single points on 5 structures in the DFT code, with a search for lower electronic states (119 atoms): 882 s on 16 vCPUs (AMD EPYC 9755).", "HSE06-D3(BJ) single points on 5 structures in the DFT code, with a search for lower electronic states (119 atoms): 128 s on one H100.", "ωB97M-V single points on 5 structures in the DFT code, with a search for lower electronic states (119 atoms): 314 s on one H100.", "r²SCAN+rVV10 force constants by finite differences in the DFT code, 6 runs (114 to 119 atoms): 730 to 3,441 s each on 16 vCPUs (AMD EPYC, AMD EPYC 9755, Intel Xeon).", "r²SCAN+rVV10 force constants by finite differences in the DFT code, 3 runs (2 to 3 atoms): 25 to 82 s each on 8 vCPUs (AMD EPYC, Intel Xeon)."]}